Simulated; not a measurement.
{"formula": "CaLa2Si2", "space_group": "P4/mbm", "property": "electric field gradients and quadrupole couplings", "method": {"name": "r²SCAN", "program": "dft", "known_error": "In our tests on 74 crystals, 83 quadrupole couplings of various elements lay typically 10% from the measured ones, and within 25% four times in five, though small ones can be far off."}, "notes": ["The gradients are for atoms at rest. Vzz is the tensor's principal value of largest size. A coupling is the size of eQVzz/h, for the isotope's tabulated quadrupole moment Q (Stone, IAEA, INDC(NDS)-0833, 2021)."], "caution": "Some of these results are doubtful; see the notes after them.", "structure": {"cell": {"a": 7.813, "c": 4.538}, "sites": [["Ca", "2a", 0, 0, 0], ["La", "4h", 0.1782, 0.6782, 0.5], ["Si", "4g", 0.3907, 0.8907, 0]], "relaxed_in": "r²SCAN", "starting_structure": "a guess, made by putting other elements into another crystal's structure, and relaxing or resizing it with learned potentials"}, "values": {"sites": {"Ca": {"Vzz_1e21_V_per_m2": 1.01, "asymmetry": 0.0, "isotope": "43Ca", "quadrupole_coupling_size_MHz": 0.999, "highest_NQR_line_MHz": 0.214}, "La": {"Vzz_1e21_V_per_m2": 10.0, "asymmetry": 0.39, "Vzz_axis": "at right angles to c", "isotope": "139La", "quadrupole_coupling_size_MHz": 50.0, "highest_NQR_line_MHz": 10.5}, "Si": {"Vzz_1e21_V_per_m2": 2.66, "asymmetry": 0.16}}}, "ground_state": {"method": "r²SCAN", "program": "dft", "energy_above_hull_meV_per_atom": 0, "magnetic_order": "none"}, "notes_on_the_results": {"notes": ["At Ca and Si, a coarser mesh of k-points may change the gradient by up to a quarter, or by 0.04 × 10²¹ V/m² where it is small."]}, "run_times": {"this_property": ["r²SCAN single point with electric field gradients (10 atoms, 1,458 k-points): 13 s on 16 vCPUs (AMD EPYC).", "r²SCAN single point with electric field gradients (10 atoms, 648 k-points): 27 s on 4 vCPUs (AMD EPYC).", "Together these used 5.3 vCPU-minutes."]}}